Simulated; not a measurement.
{"formula": "BaZr3Se6", "space_group": "P2_1/m", "property": "orbital make-up of the electronic states", "method": {"name": "r²SCAN+rVV10, with Löwdin's projections of the states", "program": "our DFT code", "known_error": "In our tests on 61 crystals, our DFT code and VASP agreed within 0.05 eV on a centre and 1 point on a share nine times in ten, but another choice of orbitals often changes a share by 10 to 60% of itself, and typically moves a centre by 0.1 eV, or by 0.3 for an early metal's d and 0.7 for a metal's p."}, "notes": ["Our DFT code projects the states on free atoms' orbitals, made orthogonal by Löwdin's method, and our own script averages over energy, so counts and shares are approximate.", "A shell's centre is the mean energy of the middle 80% of its filled states, over all its element's atoms, and its marks are the means around their 10% and 90% points. Its count includes its share of the bonds, so a formally empty shell has one too.", "Energies are from the Fermi level, and states are counted down to −17 eV. A shell may have gaps between its marks, so its centre is a mean and needn't be a level. Weight in a distant band can pull a mark far out, and the centre too.", "Densities of states are of both spins, and are converged to about 5%, except beside narrow peaks and in dips. Those at the Fermi level are averaged over about 0.1 eV, so beside a steep edge they take in its tail.", "The rest of the states lies in shells that aren't named, such as most elements' outer s, or in no orbital, as between the atoms. Most metals' empty p shells aren't projected on, so their neighbours' counts and shares take in part of that weight.", "The empty d shell of Ba is projected on for the shares, and not for the counts.", "The d shell of Ba is wide enough to take in part of the neighbours' states, so its weight at the Fermi level can be too high.", "These states are calculated without spin–orbit coupling, which would split Ba 5p and Se 4p."], "structure": {"cell": {"a": 11.708, "b": 3.862, "c": 11.993, "beta": 109.23}, "sites": [["Ba", "2e", 0.107, 0.25, 0.3641], ["Zr", "2e", 0.1639, 0.25, 0.0376], ["Zr", "2e", 0.5185, 0.25, 0.6249], ["Zr", "2e", 0.7076, 0.25, 0.2791], ["Se", "2e", 0.1182, 0.25, 0.6384], ["Se", "2e", 0.329, 0.25, 0.2498], ["Se", "2e", 0.4466, 0.25, 0.8202], ["Se", "2e", 0.6549, 0.25, 0.4787], ["Se", "2e", 0.7561, 0.25, 0.0667], ["Se", "2e", 0.9428, 0.25, 0.8658]], "relaxed_in": "r²SCAN+rVV10", "starting_structure": "a calculated one from the Alexandria database"}, "values": {"filled_shells": {"Ba 5p": {"electrons_per_atom": 6.0, "centre_eV": -14.12, "lower_mark_eV": -15.0, "upper_mark_eV": -13.1}, "Zr 4d": {"electrons_per_atom": 2.8, "centre_eV": null, "lower_mark_eV": null, "upper_mark_eV": -0.4}, "Se 4p": {"electrons_per_atom": 4.7, "centre_eV": -3.72, "lower_mark_eV": -5.4, "upper_mark_eV": -2.1}}, "states_at_the_fermi_level_per_eV_per_atom": 0.3, "mean_states_per_eV_per_atom_in_ranges_from_the_fermi_level": {"−1.5 to 0 eV": 0.14, "−0.3 to 0 eV": 0.27, "0 to 0.3 eV": 0.31, "0 to 1.5 eV": 0.62}, "shares_at_the_fermi_level_percent": {"Zr 4d": 78, "Se 4p": 13, "Ba 5d": 3, "the rest": 6}, "states_at_the_fermi_level_per_eV_per_atom_of_its_element": {"Ba 5d": 0.1, "Zr 4d": 0.77, "Se 4p": 0.063}}, "ground_state": {"method": "r²SCAN+rVV10", "program": "our DFT code", "energy_above_hull_meV_per_atom": 68, "magnetic_order": "none"}, "notes_on_the_results": {"notes": ["Part of Zr 4d lies far down, among the s bands, which pull its lower mark down to −9.2 eV, and can pull its centre too, which comes out at −3.57 eV, so neither is given as a value.", "Within 1.5 eV of the Fermi level the density of states, per eV and atom and averaged over about 0.1 eV, is highest (0.96) at the upper end of that range. Unaveraged, it is under 0.002, as in a gap or a very light band, from about −1.37 to −0.77 eV."]}, "run_times": {"this_property": ["Our DFT code, r²SCAN+rVV10 single point with density of states, 2 runs (20 atoms, 144 k-points, 612-point k-mesh for the density of states): 5.4 to 6.7 min each on 16 vCPUs (Intel Xeon).", "Of these, the runs added for the analysis of the shells (methods run: r²SCAN+rVV10) used 1.8 vCPU-hours.", "Of these, the runs added for the analysis of the Fermi level (methods run: r²SCAN+rVV10) used 86 vCPU-minutes.", "A calculation may also rest on runs that weren't added for it."]}}